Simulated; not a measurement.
{"formula": "Cu2HgSiTeS3", "space_group": "Cm", "property": "point defect", "of": {"defect": "F on S's site", "site": ["S", "4b", 0.348, 0.2834, 0.2122]}, "method": {"name": "DD-RSH-CAM supercell at one k-point, with the atoms held where r²SCAN left them after a search in PBEsol, and corrected for its size", "program": "VASP 6.6.1, with our DFT code for the band gap and the permittivities, our DFT code for the step to the valence-band top, and pydefect 0.10.1 for the correction", "known_error": "Seventeen donors' levels were 0.19 eV from measured ones on average, but the six deeper than 0.1 eV were 0.4 off and the worst 1.7. Any check of this hybrid's levels against measurement, here or in the notes, used r²SCAN's step from the supercell's highest filled level to the valence-band top. None was repeated with the hybrid's own step, which is used here. That step is calculated in our DFT code, and is taken to be the same in VASP."}, "notes": ["Only the nearest neighbours are listed, so longer bonds may be left out.", "The remaining notes are on the crystal's structure and ground state.", "r²SCAN puts Cu's and Ag's filled d levels too high, so such a compound's gap is typically 0.6 to 1.1 eV too narrow, and can close."], "caution": "Some of these results are doubtful; see the notes after them.", "values": {"host_band_gap_eV": 1.46, "stable_charges": [1, -1], "further_charges_may_be_stable": true, "transition_levels": [{"charges": "+1/-1", "above_valence_band_eV": 1.27, "below_conduction_band_eV": 0.19}]}, "structure": {"cell": {"a": 8.026, "b": 7.975, "c": 6.559, "beta": 125.86}, "sites": [["Cu", "4b", 0, 0.2242, 0], ["Hg", "2a", 0.4974, 0, 0.4831], ["Si", "2a", 0.9566, 0, 0.454], ["Te", "2a", 0.341, 0, 0.7563], ["S", "2a", 0.8876, 0, 0.7272], ["S", "4b", 0.348, 0.2834, 0.2122]], "relaxed_in": "r²SCAN", "starting_structure": "a calculated one from the Open Quantum Materials Database"}, "ground_state": {"method": "r²SCAN", "program": "our DFT code", "energy_above_hull_meV_per_atom": 91, "magnetic_order": "none"}, "notes_on_the_results": {"notes": ["Charges from +1 to −1 were calculated, in a supercell of 48 atoms whose images lie 10.3 Å apart. There, at one mean-value k-point, away from Γ, VASP relaxed 13 defect structures with PBEsol, and then, with r²SCAN, the best at each charge that the defect held. A relaxation stops, often at its first step in the second functional, once it is predicted to gain under 4 meV more in the first or 8 meV in the second, and that gain is counted. One that runs out of steps may have up to 50 meV left. The size correction (after Kumagai and Oba) uses a static permittivity of 12 to 21 by axis. Of two sites it is on the one that is lowest at a charge of +1, by 0.20 eV in PBEsol. Its other charges were started only there, and on another site its levels may differ.", "VASP then ran DD-RSH-CAM on three of the defect's structures and on the perfect cell, with the atoms held. Those are the states that were stable in r²SCAN or might become so, and the hybrid hasn't tested any other charge. The valence-band top is the perfect cell's highest level, moved by DD-RSH-CAM's own step from its k-point to the true top, and the gap of 1.5 eV is DD-RSH-CAM's by our DFT code. These values leave out spin–orbit coupling, which hardly changes the ground state's gap. The step from the perfect cell's highest filled level to the valence-band top is 0.21 eV, by two DD-RSH-CAM runs in our DFT code on r²SCAN's structures: the perfect supercell at its one k-point, and the crystal's own cell on a k-mesh. Having only one k-point shifts that level, usually downwards through the exact exchange, and counting the step from it cancels that error. DD-RSH-CAM's share of exact exchange falls from 100% at short range to 10% at long range, which is the inverse of the crystal's electronic permittivity, and is half way between at 0.4 Å. In our tests DD-RSH-CAM gives Cu₂O its measured gap, but makes those of CuCl, CuBr and CuI 0.5 to 0.8 eV too wide.", "As the Fermi level rises through the gap, the defect's charge goes from +1 to −1. (+1/−1) lies 1.27 eV above the valence-band top and 0.19 eV below the conduction-band bottom. It takes more than one electron at once, but there the charge 0 lies 0.09 eV higher, so near that a negative U isn't shown.", "Counting from the valence-band top, the study from r²SCAN's energies, in HSE06's gap of 1.2 eV, has (+1/−1) at 0.99 eV. That puts (+1/−1) 0.22 eV below HSE06's conduction-band bottom.", "At a charge of +1, it has 1 Si at 1.61 Å, where S had 1 Si at 2.15 Å, 2 Cu at 2.33 Å and 1 Hg at 2.68 Å (of which 2 Cu are now 3.39 to 3.47 Å away and 1 Hg is now 3.56 Å away), and lies 0.7 Å off the site, and 2 Cu atoms have moved 0.7 to 0.9 Å away from the defect's site. At a charge of −1, it has 1 Si at 1.61 Å and 1 Hg at 2.68 Å, where S had 1 Si at 2.15 Å, 2 Cu at 2.33 Å and 1 Hg at 2.68 Å (of which 2 Cu are now 3.04 to 3.63 Å away), and lies 1.3 Å off the site, and one Hg atom has moved 1.4 Å towards the defect's site.", "At a charge of −1, DD-RSH-CAM leaves a force of 0.7 eV/Å, net of any in the perfect cell, on an atom, so that state might gain up to some tenths of an eV by relaxing."]}, "run_times": {"this_property": ["Our DFT code, r²SCAN DFPT permittivity and Born charges with their ground state (8 atoms, 245 k-points, further k-points of its own for the field's response): 1.7 min on 16 vCPUs (AMD EPYC).", "Our DFT code, RPA@r²SCAN dielectric matrix at one q-point with its ground state (8 atoms, 4 k-points, 710 empty bands, 150 eV screening cutoff): 16 s on 16 vCPUs (Intel Xeon).", "Our DFT code, DD-RSH-CAM single point (8 atoms, 80 k-points): 74 s on 16 vCPUs (AMD EPYC).", "Our DFT code, DD-RSH-CAM's screened stand-in single point with band energies (8 atoms, 80 k-points, bands at 2 k-points): 99 s on 16 vCPUs (Intel Xeon).", "Our DFT code, r²SCAN single point (8 atoms, 60 k-points): 6 s on 4 vCPUs (AMD EPYC 9R45).", "Our DFT code, HSE06 single point with band energies (8 atoms, 80 k-points, bands at 2 k-points): 82 s on 16 vCPUs (Intel Xeon).", "Our DFT code, r²SCAN single point with band energies (8 atoms, 5×5×5 k-mesh, bands at 4 k-points): 12 s on 4 vCPUs (Intel Xeon).", "Our DFT code, r²SCAN DFPT Γ-point phonons, permittivity and Born charges with their ground state (8 atoms, 245 k-points, further k-points of its own for the field's response): 90 s on 16 vCPUs (AMD EPYC).", "pydefect, finite-size charge corrections, 14 runs: 2 to 3 s each on 4 vCPUs, summing to 29 s.", "Our DFT code, DD-RSH-CAM single point of the perfect supercell for the step to the valence-band top (48 atoms, 1 k-point): 26 s on 16 vCPUs (Intel Xeon).", "Our DFT code, DD-RSH-CAM single point with band edges for the step to the valence-band top (8 atoms, 125 k-points): 12 s on 16 vCPUs (Intel Xeon).", "Its runs, timed or not, include those on the perfect crystal, and the semilocal search for the defect's structures."]}}